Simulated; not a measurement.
{"formula": "Ba3In2O5F2", "space_group": "I4/mmm", "property": "large polarons", "method": {"name": "r²SCAN, by Fröhlich's model and Feynman's solution of it, from the band masses, the Born charges and the vibrations at Γ", "program": "dft", "known_error": "In our tests on six simple semiconductors and halides, the electrons' coupling lay within 20% of the value that follows from measurements in five (listed by Devreese, arXiv:cond-mat/0004497) and was half of it in CuCl (whose measured phonon we took from memory), and holes, edges of d or f bands and compounds of Pb, Bi or Po weren't tested."}, "notes": ["Spin–orbit coupling is left out. Where the edge is made of the p, d or f levels of In, it can change a mass severalfold, and the other values change with the mass.", "Masses are in electron masses, at the polar phonons' energy from each band edge, and α is the Fröhlich coupling. The model leaves out short-range forces, which can trap a carrier whatever its α.", "Here k is in the reciprocal vectors of the cell that is given.", "The remaining notes are on the crystal's structure and ground state.", "The gap of an oxide of Zn, Cd, In or tetravalent Sn in r²SCAN is often half the real one."], "caution": "Some of these results are doubtful; see the notes after them.", "structure": {"cell": {"a": 4.2, "c": 22.729}, "sites": [["Ba", "2a", 0, 0, 0], ["Ba", "4e", 0, 0, 0.1765], ["In", "4e", 0, 0, 0.4082], ["O", "2b", 0, 0, 0.5], ["O", "8g", 0, 0.5, 0.1039], ["F", "4e", 0, 0, 0.296]], "relaxed_in": "r²SCAN", "starting_structure": "a calculated one from the Materials Project"}, "values": {"electron_frohlich_coupling": 2.68, "electron_polaron_binding_meV": 118, "electron_polaron_mass_m_e": 0.64, "hole_frohlich_coupling": 4.62, "hole_polaron_binding_meV": 209, "hole_polaron_mass_m_e": null, "mean_longitudinal_polar_phonon_meV": 42}, "ground_state": {"method": "r²SCAN", "program": "dft", "energy_above_hull_meV_per_atom": 10, "magnetic_order": "none"}, "notes_on_the_results": {"notes": ["ε∞ is 3.59 and ε₀ is 22.5, and 1/ε∞ − 1/ε₀, as a mean over directions, is 0.234. The longitudinal polar modes that screen most lie between 17 and 80 meV. One mean stands for them only roughly.", "Electrons, at Γ: the conductivity mass is 0.35, and α uses ⟨√m⟩² = 0.38. Summed over the polar modes, α is 2.68, and with a mean phonon of 42 meV the length √(ħ/2mω) is 15.5 Å. The polaron is bound by 118 meV, and its mass is 0.64. By direction and band, the masses run from about 0.27 to 0.90 or more, so one mass stands for them only roughly.", "Holes, at the zone-boundary point k = (0.5, 0.5, 0): the conductivity mass is 0.87, and α uses ⟨√m⟩² = 1.1, over 2 bands. Summed over the polar modes, α is 4.62, and with a mean phonon of 42 meV the length √(ħ/2mω) is 9.0 Å. The polaron is bound by 209 meV, and its mass is 9.6. With the band's anisotropy, the coupling is taken to add to the polaron's mass as α = 6.66 would in a round band. The bands' mixing, which is left out, would make the polaron heavier. By direction and band, the masses run from about 0.52 to 11 or more, so one mass stands for them only roughly. The polaron's mass counts as no value, since at so strong a coupling it rises steeply with any error in α, and the carrier may trap itself."]}, "run_times": {"this_property": ["r²SCAN DFPT Γ-point phonons, permittivity and Born charges with their ground state (12 atoms, 49 k-points, 49-point k-mesh for the density and further k-points of its own for the field's response): 19 s on 16 vCPUs (AMD EPYC).", "r²SCAN single point with band energies, 2 runs (12 atoms, 49 k-points): 13 s (bands at 42 k-points) and 15 s (bands at 49 k-points) on 4 vCPUs (AMD EPYC).", "Together these used 6.9 vCPU-minutes."]}}